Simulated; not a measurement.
{"formula": "Dy3CoGaS7", "space_group": "P6_3", "property": "Bader charges", "method": {"name": "r²SCAN, with Bader's analysis of the density", "program": "our DFT code", "known_error": "In our tests on ten compounds of lanthanides with 4f in the core, our DFT code's charge on the lanthanide was 0.03 to 0.08 e higher than VASP's, and no other element's differed by more."}, "notes": ["Sites are numbered by element in the order of the structure's list, and are given only where an element's atoms differ by 0.05 e or more.", "A Bader charge is not an oxidation state: in a salt it's usually smaller, and in an alloy it also counts how the atoms share the space.", "Our own script averages the atoms' charges, and gives any maximum of the density on a bond between two like atoms of a non-metal or metalloid to those atoms.", "The remaining notes are on the crystal's structure and ground state.", "Dy is calculated as trivalent, with its 4f electrons held in the core, so their moment and levels are left out. Its PAW file is pslibrary's, regenerated with an added f projector that was set by agreement with VASP.", "r²SCAN can choose the wrong magnetic order, or give one to a crystal that really has none."], "caution": "The crystal's structure or ground state is in some doubt; see the notes after the results.", "structure": {"cell": {"a": 9.579, "c": 6.138}, "sites": [["Dy", "6c", 0.1559, 0.377, 0], ["Co", "2a", 0, 0, 0.173], ["Ga", "2b", "1/3", "2/3", 0.5735], ["S", "2b", "1/3", "2/3", 0.2082], ["S", "6c", 0.0881, 0.5674, 0.7312], ["S", "6c", 0.1028, 0.2358, 0.4081]], "relaxed_in": "r²SCAN", "starting_structure": "a calculated one from the Materials Project"}, "values": {"mean_charges_e": {"Dy": 1.99, "Co": 0.94, "Ga": 1.32, "S": -1.18}, "charges_of_unlike_sites_e": {"S1": -1.16, "S2": -1.15, "S3": -1.21}, "mean_basin_volumes_Å3": {"Dy": 15.6, "Co": 10.5, "Ga": 11.4, "S": 25.0}}, "ground_state": {"method": "r²SCAN", "program": "our DFT code", "energy_above_hull_meV_per_atom": 26, "magnetic_order_without_4f_moments": "antiferromagnetic", "kind_of_order_is_decided_in_this_method": false}, "notes_on_the_results": {"notes": ["The remaining notes are on the crystal's structure and ground state.", "In its magnetic order, a distortion shifts atoms by up to 0.02 Å, which is averaged out in the structure that is given.", "Without a U, the gap in r²SCAN of a compound with moments on an open d shell can be several times too narrow."]}, "run_times": {"this_property": ["Our DFT code, r²SCAN single point with Bader charges, with its SCF unconverged (48 atoms, 40 k-points, spin-polarised): 16 min on 16 vCPUs (AMD EPYC).", "Our DFT code, r²SCAN single point with Bader charges (48 atoms, 40 k-points, spin-polarised): 14 min on 32 vCPUs (AMD EPYC).", "Together these used 12 vCPU-hours."]}}